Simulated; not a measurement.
{"formula": "Mn3I7Br", "space_group": "P3m1", "property": "orbital make-up of the electronic states", "method": {"name": "r²SCAN+U+rVV10 (U = 1.7 eV on Mn), with Löwdin's projections of the states", "program": "our DFT code", "known_error": "In our tests on eleven compounds of Cr to Ni, VASP's U, which acts on other orbitals than our DFT code's, gave the d states 1 to 9 points more of the valence edge, in one made the lowest empty state another band's, and moved the d states' centre up by up to 0.4 eV and the anion's p down by up to 0.6 in the five where those were compared, while another choice of orbitals often changes a share by 10 to 60% of itself."}, "notes": ["Our DFT code projects the states on free atoms' orbitals, made orthogonal by Löwdin's method, and our own script averages over energy, so counts and shares are approximate.", "A shell's centre is the mean energy of the middle 80% of its filled states, over all its element's atoms, and its marks are the means around their 10% and 90% points. Its count includes its share of the bonds, so a formally empty shell has one too.", "Energies are from the Fermi level, and states are counted down to −12 eV, or −17 for I 5p and Br 4p. A shell may have gaps between its marks, so its centre is a mean and needn't be a level. Weight in a distant band can pull a mark far out, and the centre too.", "The U lowers the filled states of the shell that it acts on and raises the empty ones, so these figures depend on its size.", "Densities of states are of both spins, and are converged to about 5%, except beside narrow peaks and in dips. Those at the Fermi level are averaged over about 0.1 eV, so beside a steep edge they take in its tail.", "The rest of the states lies in shells that aren't named, such as most elements' outer s, or in no orbital, as between the atoms. Most metals' empty p shells aren't projected on, so their neighbours' counts and shares take in part of that weight.", "These states are calculated without spin–orbit coupling, which would split Br 4p and I 5p.", "The remaining notes are on the crystal's structure and ground state.", "r²SCAN+U+rVV10 can choose the wrong magnetic order, or give one to a crystal that really has none."], "caution": "The crystal's structure or ground state is in some doubt; see the notes after the results.", "structure": {"cell": {"a": 7.985, "c": 6.646}, "sites": [["Mn", "3d", 0.1693, 0.8307, 0], ["I", "1a", 0, 0, 0.2587], ["I", "3d", 0.4985, 0.5015, 0.2525], ["I", "3d", 0.8328, 0.1672, 0.7583], ["Br", "1b", "1/3", "2/3", 0.7755]], "relaxed_in": "r²SCAN+U+rVV10 (U = 1.7 eV on Mn)", "starting_structure": "a calculated one from the Alexandria database"}, "values": {"filled_shells": {"Mn 3d": {"electrons_per_atom": 5.2, "centre_eV": -4.07, "lower_mark_eV": -4.7, "upper_mark_eV": -2.0}, "I 5p": {"electrons_per_atom": 5.4, "centre_eV": -1.91, "lower_mark_eV": -3.9, "upper_mark_eV": -0.4}, "Br 4p": {"electrons_per_atom": 5.6, "centre_eV": -2.86, "lower_mark_eV": -4.5, "upper_mark_eV": -1.1}}, "states_at_the_fermi_level_per_eV_per_atom": 0.78, "mean_states_per_eV_per_atom_in_ranges_from_the_fermi_level": {"−1.5 to 0 eV": 0.96, "−0.3 to 0 eV": 0.89, "0 to 0.3 eV": 0.55, "0 to 1.5 eV": 0.12}, "shares_at_the_fermi_level_percent": {"I 5p": 87, "Mn 3d": 10, "Br 4p": 2, "the rest": 1}, "states_at_the_fermi_level_per_eV_per_atom_of_its_element": {"Mn 3d": 0.28, "I 5p": 1.06, "Br 4p": 0.17}}, "ground_state": {"method": "r²SCAN+U+rVV10", "program": "our DFT code", "energy_above_hull_meV_per_atom": 96, "magnetic_order": "ferromagnetic"}, "notes_on_the_results": {"notes": ["Within 1.5 eV of the Fermi level the density of states, per eV and atom and averaged over about 0.1 eV, is highest (1.45) at −0.40 eV. It stays above half of that from −0.88 to −0.12 eV. Within 1.5 eV of the Fermi level it is lowest (0.000) at the upper end of that range.", "The remaining notes are on the crystal's structure and ground state.", "The electrons with a U may settle in several states, and this is the lowest that a search found in this cell.", "The crystal comes out as a metal with its U, which suits insulators: a U favours moments, and an order of charges or orbitals that would open a gap can be missed."]}, "run_times": {"this_property": ["Our DFT code, r²SCAN+U+rVV10 single point with density of states (11 atoms, 150 k-points, 10×10×10 k-mesh for the density of states, spin-polarised): 2.5 min on 16 vCPUs (Intel Xeon)."]}}